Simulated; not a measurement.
{"formula": "SmOI", "space_group": "P4/nmm", "property": "effective masses", "method": {"name": "r²SCAN+rVV10 without spin–orbit coupling or phonons, as the bare bands' conductivity masses, averaged over each edge's carriers at 300 K", "program": "Our DFT code and BoltzTraP2 26.3.1", "known_error": "We have no test with 4f electrons in the core, and in our tests against HSE06 with spin–orbit coupling, r²SCAN's mean masses were 8% off for the electrons of 12 semiconductors and 13% off for the holes of nine, which were mostly too light."}, "notes": ["A carrier's mass is the harmonic mean over directions.", "The distance to the next band is the least at one k-point, among the states within 0.1 eV of the edge.", "Spin–orbit coupling on its heavy atoms can change the masses markedly.", "Real 4f levels, which are left out, can lie within the gap, and then take the place of a band edge.", "Coordinates of k are in the reciprocal axes of the conventional cell.", "The remaining notes are on the crystal's structure and ground state.", "Sm is calculated as trivalent, with its 4f electrons held in the core, so their moment and levels are left out. Its PAW file is pslibrary's, regenerated with an added f projector that was set by agreement with VASP.", "Sm's empty 4f level may really lie below the conduction band, and narrow the gap.", "The gap in r²SCAN+rVV10 is usually too narrow, unless a real 4f level lies inside it.", "With spin–orbit coupling a gap in r²SCAN+rVV10 is usually too narrow, so it needn't be nearer the real one than the gap without.", "The ground state's values with spin–orbit coupling are our DFT code's without it, plus the changes that VASP finds in r²SCAN, since our DFT code can't add it with our PAW files that hold 4f electrons in the core."], "caution": "The crystal's structure or ground state is in some doubt; see the notes after the results.", "structure": {"origin_choice": 2, "cell": {"a": 4.004, "c": 9.206}, "sites": [["Sm", "2c", 0.25, 0.25, 0.1234], ["O", "2a", 0.75, 0.25, 0], ["I", "2c", 0.25, 0.25, 0.6725]], "relaxed_in": "r²SCAN+rVV10", "starting_structure": "a calculated one from the Materials Project"}, "values": {"electron_mass_mₑ": 1.3, "electron_masses_by_direction_mₑ": {"in the ab plane": 1.5, "along c": 1.1}, "electron_density_of_states_mass_mₑ": 4.9, "effective_density_of_conduction_states_at_300_K_per_cm3": 2.7e+20, "conduction_bottom_at": "near k = (0.39, 0.39, 0.01)", "distance_to_the_next_conduction_band_eV": 0.0, "hole_mass_mₑ": 0.79, "hole_masses_by_direction_mₑ": {"in the ab plane": 0.62, "along c": 1.8}, "hole_density_of_states_mass_mₑ": 4.0, "effective_density_of_valence_states_at_300_K_per_cm3": 2e+20, "valence_top_at": "near k = (0.22, 0, 0)", "distance_to_the_next_valence_band_eV": 0.0}, "ground_state": {"method": "r²SCAN+rVV10", "program": "our DFT code", "energy_above_hull_meV_per_atom": 0, "magnetic_order_without_4f_moments": "none"}, "notes_on_the_results": {"notes": ["The remaining notes are on the crystal's structure and ground state.", "Learned potentials relaxed some other structures of this formula and put them higher, and DFT didn't calculate them, so one may still be lower.", "The ground state's band edges weren't searched for again with spin–orbit coupling, so its gap with that may be too wide."]}, "run_times": {"this_property": ["Our DFT code, r²SCAN+rVV10 single point with band energies, 2 runs (6 atoms, 64 k-points): 8 s (bands at 2 k-points) and 11 s (bands at 50 k-points) on 4 vCPUs (Intel Xeon).", "Our DFT code, r²SCAN+rVV10 single point with band energies, 5 runs (6 atoms, 64 k-points): from 6 s to 12 s (both of those: bands at 320 k-points) on 16 vCPUs (Intel Xeon), summing to 45 s.", "BoltzTraP2, band interpolation and Boltzmann transport (6 atoms, 6 bands, 771 irreducible k-points): 20 s on 4 vCPUs (AMD EPYC).", "Together these used 15 vCPU-minutes."]}}